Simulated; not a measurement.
{"layers_of": "tmeda", "formula": "C6H16N2", "series": "Only the coverage changes.", "abbreviations": {"tmeda": "tetramethylethylenediamine, C6H16N2"}, "face": "CoSi₂(110)", "about": "Part of a network of reactions for the thermal atomic layer deposition of CoSi2 on itself. The slab was cut from the crystal at rev-vdW-DF2's lattice (a = 5.349 Å), and is 7.6 Å thick, with its lowest 60% of atoms held and Co and Si outermost. In rev-vdW-DF2 its surface energy is 16% above that of the lowest face that was tried, (111), at chemical potentials midway between those of the film's equilibria with its two neighbouring solids. In rev-vdW-DF2's tests of this slab with Cl, CO and an adatom, a finer k-mesh than the energies' moved an energy of adsorption by up to 0.03 eV (1.8%), a wider cell (where the site was the same) by 0.02 eV (1.3%), and more held layers by 0.03 eV (1.8%), where the percentages are of those energies' mean size.", "method": "Plane-wave PAW DFT in our DFT code. rev-vdW-DF2 made the structures and vibrations, from starts that learned potentials proposed, and r²SCAN+rVV10, optB88-vdW and RPBE are single points on those structures. optB88-vdW is close kin to rev-vdW-DF2, so their agreement shows little. RPBE has no dispersion, so it binds large fragments too weakly, to the slab and to each other. A star marks what is adsorbed. Energies are electronic, with no zero-point energy unless they say so. PET-MAD ran with D3 dispersion. The slab is Co30Si60, with its lowest 54 atoms held, in a cell of 1.21 nm² by 27.5 Å, with a dipole correction. Its k-mesh is 2×2 shifted for structures and 3×3 shifted for energies, which are extrapolated from a Gaussian smearing of 0.2 eV. Each energy had a search for lower electronic states. rev-vdW-DF2's also tested for a magnet, and the other methods have spin only where it found one. Each layer is the lowest that was found with every copy whole and touching the slab, and with no atom of the slab over about 1.8 Å from its site. It has to repeat with the cell, so an order that doesn't fit is missed. Copies may not come within bonding distance, of about 1.25 single bonds, except by metal, Si or B atoms, or as bare P. Nothing here tests a layer against breaking up, or against a compound of the film. The cell holds only a few copies, and some counts can't pack evenly in it. So where the binding jumps, and by how much, depends on the cell as well as on the ligand. ", "known_errors": ["Against 9 binding energies of H, O and small molecules on Ru, Rh and Ir, derived from measurements, the mean absolute error was 0.33 eV (29% of the mean size) in rev-vdW-DF2, 0.49 (43%) in r²SCAN+rVV10, 0.33 (29%) in optB88-vdW and 0.29 (25%) in RPBE. In rev-vdW-DF2, all of them were too strong. RPBE's error is mostly that of NH₃ and two alkanes, which it binds too weakly or not at all. In rev-vdW-DF2, 7 differences between them of over 0.2 eV (0.61 on average) were 25% off, and 100% had the right sign. So rev-vdW-DF2 missed our pass mark (0.2 eV and 25%, with differences under 50% off and 85% right in sign). Trends between faces are barely tested. No measured case had a halogen, a precursor or a large ligand, or was on Mo or a compound.", "Against the 7 densest layers seen in vacuum on Ru and Rh, the mean absolute error was 0.10 of a layer (17% of the mean size) in rev-vdW-DF2, 0.14 (23%) in r²SCAN+rVV10, 0.10 (17%) in optB88-vdW and 0.08 (14%) in RPBE. Ours end where one more molecule binds by under 30 kT, partly at assumed temperatures, and Cl's and Br's were 56% and 31% too dense in rev-vdW-DF2, though slow sticking may limit the measured ones. Against 2 measured falls of binding with coverage on Ru, the mean absolute error was 0.18 eV (41% of the mean size) in rev-vdW-DF2, 0.15 (34%) in r²SCAN+rVV10, 0.18 (40%) in optB88-vdW and 0.07 (16%) in RPBE. So rev-vdW-DF2 met our pass mark (20% in the layers, and 0.2 eV and 50% in the falls). No measured case was of a large ligand, or on Mo or a compound.", "For 42 random fragments and faces, a search twice as long from another seed differed by 0.010 eV a copy on average over 216 counts (4% of their mean change with coverage), and 0.24 at worst, where no atom of the slab had moved by over 0.8 Å. Where one had, it was 0.037 eV a copy on average over 69 counts (11% of their mean change with coverage), and 0.23 at worst.", "In 54 random cases with no spin in the narrower cells, VASP's r²SCAN+rVV10 gave the changes in a copy's mean energy with coverage within 0.011 eV of this program's on average (2.4% of their mean size), and 0.05 eV at worst."], "search": "At each count the learned potential PET-MAD began 64 to 96 relaxations, of ordered and random arrangements and of changes to the lowest. Another learned potential also ranked the lowest, with short anneals. DFT relaxed up to 4 of each count, and a lower one may exist.", "reaction": "tmeda(g) → tmeda*", "how_to_read": "A further copy's energy is the mean for those added since the row before. Structures have z from the clean slab's highest atom, and leave out H. Distances between copies leave out H.", "clean_face_in_rev-vdW-DF2": {"sides_Å": [[11.35, 0.0], [-3.78, 10.7]], "repeats_of_its_smallest_cell": 6, "work_function_eV": 5.09, "highest_atoms_Å": "Co 0.63 6.24 -1.92; Co 5.67 8.02 -1.92; Co 1.89 2.67 -1.93; Co 6.94 4.46 -1.93; Co -0.63 9.81 -1.93; Co 8.20 0.89 -1.92; Si 1.27 8.47 -1.87; Si 6.31 10.26 -1.87; Si 2.53 4.91 -1.87; Si 7.57 6.69 -1.87; Si 3.79 1.34 -1.87; Si 8.84 3.12 -1.87; Si -1.27 7.58 -1.87; Si 3.77 9.36 -1.87; Si -0.01 4.01 -1.87; Si 5.03 5.79 -1.87; Si 1.25 0.44 -1.87; Si 6.29 2.23 -1.87; Co -2.52 7.13 0.00; Co 2.52 8.92 0.00; Co -1.26 3.57 0.00; Co 3.78 5.35 0.00; Co 0.00 0.00 0.00; Co 5.04 1.78 0.00; Si -0.63 5.80 -0.04; Si 4.41 7.58 -0.04; Si 0.64 2.23 -0.03; Si 5.68 4.01 -0.04; Si -1.88 9.37 -0.03; Si 6.94 0.45 -0.04; Si 1.89 6.68 -0.04; Si 6.93 8.47 -0.04; Si 3.15 3.12 -0.03; Si 8.19 4.90 -0.03; Si 0.62 10.25 -0.03; Si 9.45 1.33 -0.04"}, "layers": [{"copies": 1, "per_nm²": 0.8, "each_further_copy_eV": {"rev-vdW-DF2": -1.5, "r²SCAN+rVV10": -1.71, "optB88-vdW": -1.61, "RPBE": 0.12, "range": "1.83 eV, 148% of their mean size (0.21 eV without RPBE)", "signs": "differ, but only by RPBE's"}, "in_rev-vdW-DF2": {"copies_by_their_bonds": {"N to 1 Co (×2)": 1}, "bonds_to_the_slab_Å": {"N–Co": "2.27"}, "mean_bader_charge_e": 0.1, "work_function_eV": 3.61, "largest_move_of_a_slab_atom_Å": 0.23, "structure_Å": "C -1.50 7.91 3.07; N -2.58 7.08 2.49; C -3.87 7.64 2.97; C -2.54 5.69 3.05; C -1.17 5.01 3.04; N -1.13 3.63 2.48; C 0.18 3.07 2.90; C -2.18 2.79 3.10"}}, {"copies": 2, "per_nm²": 1.6, "each_further_copy_eV": {"rev-vdW-DF2": -1.13, "r²SCAN+rVV10": -1.35, "optB88-vdW": -1.29, "RPBE": 0.87, "range": "2.22 eV, 191% of their mean size (0.22 eV without RPBE)", "signs": "differ, but only by RPBE's"}, "mean_of_all_copies_eV": {"rev-vdW-DF2": -1.31, "r²SCAN+rVV10": -1.53, "optB88-vdW": -1.45, "RPBE": 0.5}, "in_rev-vdW-DF2": {"copies_by_their_bonds": {"no bond to the slab": 2}, "to_the_nearest_other_copy_Å": "3.22", "mean_bader_charge_e": 0.02, "work_function_eV": 2.88, "largest_move_of_a_slab_atom_Å": 0.19, "structure_Å": "C -1.97 7.93 3.21; N -2.83 6.95 2.52; C -4.23 7.28 2.83; C -2.61 5.58 3.06; C -1.16 5.12 3.06; N -0.94 3.75 2.52; C 0.46 3.42 2.83; C -1.79 2.77 3.22; C 1.73 13.27 3.23; N 0.92 12.27 2.53; C -0.50 12.56 2.81; C 1.17 10.91 3.07; C 2.63 10.48 3.07; N 2.88 9.12 2.52; C 4.30 8.84 2.80; C 2.07 8.12 3.24"}}, {"copies": 3, "per_nm²": 2.5, "each_further_copy_eV": {"rev-vdW-DF2": -0.45, "r²SCAN+rVV10": -0.34, "optB88-vdW": -0.76, "RPBE": 0.3, "range": "1.06 eV, 229% of their mean size (0.42 eV without RPBE)", "signs": "differ, but only by RPBE's"}, "mean_of_all_copies_eV": {"rev-vdW-DF2": -1.02, "r²SCAN+rVV10": -1.13, "optB88-vdW": -1.22, "RPBE": 0.43}, "in_rev-vdW-DF2": {"copies_by_their_bonds": {"no bond to the slab": 2, "N to 1 Si": 1}, "bonds_to_the_slab_Å": {"N–Si": "2.33"}, "to_the_nearest_other_copy_Å": "3.23 to 3.53", "mean_bader_charge_e": 0.0, "work_function_eV": 3.02, "largest_move_of_a_slab_atom_Å": 0.26, "structure_Å": "C 3.17 6.66 3.10; N 4.08 5.62 2.59; C 5.46 6.02 2.92; C 3.76 4.30 3.20; C 3.45 4.26 4.70; N 4.55 4.61 5.61; C 4.06 4.76 6.97; C 5.63 3.64 5.55; C 1.47 10.52 3.02; N 0.23 10.06 2.36; C 0.01 8.64 2.68; C -0.93 10.92 2.71; C -1.13 11.23 4.19; N -1.36 10.08 5.07; C -1.27 10.48 6.46; C -2.63 9.43 4.81; C 8.74 -0.47 3.47; N 8.17 0.72 4.08; C 8.44 0.80 5.50; C 8.42 1.96 3.34; C 9.90 2.35 3.26; N 10.20 3.64 2.57; C 9.36 4.73 3.13; C 11.60 3.96 2.89"}}], "denser_layers": "With 4 copies PET-MAD's relaxations left no such layer: a copy rose out of contact with the slab (26 starts); two copies came within bonding distance (6 starts). DFT didn't try that count. So the last row is where the search ended, and a real layer may saturate before or after it.", "whether_the_methods_agree_on_further_copies": {"margin_eV": 0.05, "on_each_member's_sign": {"agree": 0, "disagree": 3}, "on_each_pair's_order": {"agree": 2, "disagree": 1}}, "run_times": ["a search for a fragment's layers with the learned potential PET-MAD (234 atoms): 4,299 s on 16 vCPUs (Intel Xeon).", "anneals by molecular dynamics, and relaxations with a learned potential, and not DFT, 3 runs (114 to 162 atoms): 112 to 142 s each on one shared H100.", "relaxations with a learned potential, and not DFT, 3 runs (114 to 162 atoms): 2 to 3 s each on one shared H100.", "rev-vdW-DF2 relaxation of a slab in our DFT code, 12 runs (90 to 162 atoms): 25 to 553 s each on 16 vCPUs (AMD EPYC, Intel Xeon).", "rev-vdW-DF2 single point on a slab in our DFT code, with a search for lower electronic states, 5 runs (90 to 162 atoms): 54 to 670 s each on 16 vCPUs (AMD EPYC, Intel Xeon).", "r²SCAN+rVV10 single point on a slab in our DFT code, with a search for lower electronic states, 4 runs (90 to 162 atoms): 181 to 382 s each on 16 vCPUs (AMD EPYC, Intel Xeon).", "optB88-vdW single point on a slab in our DFT code, with a search for lower electronic states, 4 runs (90 to 162 atoms): 62 to 189 s each on 16 vCPUs (AMD EPYC, Intel Xeon).", "RPBE single point on a slab in our DFT code, with a search for lower electronic states, 4 runs (90 to 162 atoms): 45 to 67 s each on 16 vCPUs (AMD EPYC, Intel Xeon)."]}